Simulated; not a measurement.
{"formula": "SrGaGe", "space_group": "P-6m2", "property": "orbital make-up of the electronic states", "method": {"name": "r²SCAN, with Löwdin's projections of the states", "program": "our DFT code", "known_error": "In our tests on 61 crystals, our DFT code and VASP agreed within 0.05 eV on a centre and 1 point on a share nine times in ten, but another choice of orbitals often changes a share by 10 to 60% of itself, and typically moves a centre by 0.1 eV, or by 0.3 for an early metal's d and 0.7 for a metal's p."}, "notes": ["Our DFT code projects the states on free atoms' orbitals, made orthogonal by Löwdin's method, and our own script averages over energy, so counts and shares are approximate.", "A shell's centre is the mean energy of the middle 80% of its filled states, over all its element's atoms, and its marks are the means around their 10% and 90% points. Its count includes its share of the bonds, so a formally empty shell has one too.", "Energies are from the Fermi level, and states are counted down to −17 eV. A shell may have gaps between its marks, so its centre is a mean and needn't be a level. Weight in a distant band can pull a mark far out, and the centre too.", "Densities of states are of both spins, and are converged to about 5%, except beside narrow peaks and in dips. Those at the Fermi level are averaged over about 0.1 eV, so beside a steep edge they take in its tail.", "The rest of the states lies in shells that aren't named, such as most elements' outer s, or in no orbital, as between the atoms. Most metals' empty p shells aren't projected on, so their neighbours' counts and shares take in part of that weight.", "The empty d shell of Sr is projected on for the shares, and not for the counts.", "The d shell of Sr is wide enough to take in part of the neighbours' states, so its weight at the Fermi level can be too high."], "caution": "The crystal's structure or ground state is in some doubt; see the notes after the results.", "values": {"filled_shells": {"Ga 4s": {"electrons_per_atom": 1.1, "centre_eV": -7.51, "lower_mark_eV": -10.7, "upper_mark_eV": -3.8}, "Ga 4p": {"electrons_per_atom": 2.6, "centre_eV": -3.34, "lower_mark_eV": -9.2, "upper_mark_eV": -0.6}, "Ge 4s": {"electrons_per_atom": 1.3, "centre_eV": -9.4, "lower_mark_eV": -10.9, "upper_mark_eV": -4.9}, "Ge 4p": {"electrons_per_atom": 3.3, "centre_eV": -3.22, "lower_mark_eV": -7.0, "upper_mark_eV": -1.4}}, "states_at_the_fermi_level_per_eV_per_atom": 0.34, "mean_states_per_eV_per_atom_in_ranges_from_the_fermi_level": {"−1.5 to 0 eV": 0.25, "−0.3 to 0 eV": 0.35, "0 to 0.3 eV": 0.37, "0 to 1.5 eV": 0.43}, "shares_at_the_fermi_level_percent": {"Sr 4d": 46, "Ga 4p": 25, "Ge 4p": 17, "Ga 4s": 5, "Ge 4s": 4, "the rest": 3}, "states_at_the_fermi_level_per_eV_per_atom_of_its_element": {"Sr 4d": 0.47, "Ga 4s": 0.052, "Ga 4p": 0.26, "Ge 4s": 0.044, "Ge 4p": 0.17}}, "structure": {"cell": {"a": 4.265, "c": 4.714}, "sites": [["Sr", "1a", 0, 0, 0], ["Ga", "1d", "1/3", "2/3", 0.5], ["Ge", "1f", "2/3", "1/3", 0.5]], "relaxed_in": "r²SCAN", "starting_structure": "a calculated one from the Alexandria database"}, "ground_state": {"method": "r²SCAN", "program": "our DFT code", "energy_above_hull_meV_per_atom": 20, "magnetic_order": "none"}, "notes_on_the_results": {"notes": ["Within 1.5 eV of the Fermi level the density of states, per eV and atom and averaged over about 0.1 eV, is highest (0.55) at +0.75 eV. Within 1.5 eV of the Fermi level it is lowest (0.14) at −1.30 eV.", "The remaining notes are on the crystal's structure and ground state.", "The crystal lies 20 meV per atom above another structure of this formula, one from the Materials Project in space group P6_3/mmc."]}, "run_times": {"this_property": ["Our DFT code, r²SCAN single point with density of states, 2 runs (3 atoms, 800 k-points, 4,536-point k-mesh for the density of states): 35 to 36 s each on 4 vCPUs (Intel Xeon).", "Of these, the runs added for the analysis of the shells (methods run: r²SCAN) used 2.3 vCPU-minutes.", "Of these, the runs added for the analysis of the Fermi level (methods run: r²SCAN) used 2.4 vCPU-minutes.", "A calculation may also rest on runs that weren't added for it."]}}